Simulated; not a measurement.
{"formula": "Sc3CoGa3Si2", "space_group": "P-62m", "property": "optical response and colour of a metal", "method": {"name": "r²SCAN", "program": "dft", "known_error": "In our tests on 21 metals, its reflectance near 633 nm missed the measured one by 4 percentage points in the median, but by 19 to 28 in copper, TiN and AuAl₂, and in an earlier test by 38 in VN."}, "notes": ["The spectrum is that of independent particles, without local fields or spin–orbit coupling. The free electrons' damping isn't calculated, but taken as 0.1 eV. The transitions between bands are smeared by 0.1 eV, and their lifetimes, which would smooth peaks and dips, are left out.", "A reflectance is a flat surface's at normal incidence, and the colour is that of its mirror reflection in daylight. They and ε are means over polarisations. The film is free-standing and has that mean ε, and the sunlight is AM1.5G. The sphere is far smaller than the wavelength, and a value for a range is a mean over photon energy. The dip is the lowest clear local minimum from 390 to 750 nm, and its place is only rough.", "The lowest plasmon is taken as the first energy at which ε₁ rises through zero with an ε₂ under 2, or under 5 if that zero is sharp. The strongest peak of energy loss can lie far higher. Over 8 eV ε₁ often grazes zero, so the plasmon can be many eV wide, and another zero could have counted. Its energy hasn't been tested against measurement.", "The remaining notes are on the crystal's structure and ground state.", "r²SCAN puts the magnetic metals Cr, Fe and Co too low in energy beside many of their compounds, so one that has been made can seem unstable, most of all where that element is among its competing phases."], "structure": {"cell": {"a": 6.535, "c": 3.937}, "sites": [["Sc", "3f", 0.4033, 0, 0], ["Co", "1a", 0, 0, 0], ["Ga", "3g", 0.761, 0, 0.5], ["Si", "2d", "1/3", "2/3", 0.5]], "relaxed_in": "r²SCAN", "starting_structure": "a calculated one from the Alexandria database"}, "values": {"unscreened_plasma_energy_of_free_electrons_eV": 2.97, "least_unscreened_plasma_energy_over_polarisations_eV": 2.88, "polarisation_of_plasmon_and_onset": "none, as they are those of the mean ε", "lowest_plasmon_eV": 15.61, "interband_onset_eV": null, "reflectance_percent": {"450 nm": 53, "550 nm": 48, "633 nm": 51, "650 nm": 51}, "permittivity_at_633_nm": {"ε1": 12, "ε2": 23}, "dip_in_reflectance": {"wavelength_nm": 540, "reflectance_percent": 48}, "interband_ε2": {"0.5 eV": 19, "0.75 eV": 8.8, "1 eV": 20, "1.25 eV": 20, "1.5 eV": 24, "2 eV": 23, "3 eV": 22, "5 eV": 10}, "colour_CIELAB": {"L*": 76, "a*": 3, "b*": -3, "C*": 4}, "sunlight_absorbed_by_an_opaque_piece_percent": 49, "daylight_through_a_10_nm_film_percent": 20, "width_of_hyperbolic_range_eV": 0.0, "absorption_of_a_small_sphere_in_water_um2_per_um3": {"400 to 700 nm": 9.4, "700 to 1350 nm": 3.6}, "mean_interband_ε2_from_800_to_2500_nm": 17}, "ground_state": {"method": "r²SCAN", "program": "dft", "energy_above_hull_meV_per_atom": 23, "magnetic_order": "none"}, "notes_on_the_results": {"notes": ["The free electrons' plasma energy is 2.97 eV (2.9 across c and 3.1 along c). The mean ε₁ first rises through zero at 0.64 eV, but with an ε₂ of 13 that is too damped to count as a plasmon. The lowest zero that is sharp, or has little loss, is the plasmon at 15.61 eV.", "Up to 8 eV, the mean ε₂ of the transitions between bands has a local peak of 25 at 1.6 eV. It is already over 1 at 0.3 eV, the lowest energy that is looked at, so no onset is given. A clear window, in which it stays under 1 just above the plasmon, is looked for only where the plasmon lies under 5 eV.", "At 633 nm, depending on the polarisation, it reflects 53% across c and 47% along c, a contrast of 6 points.", "Between 0.5 and 5 eV, a small sphere of it in water absorbs with its most prominent peak at 0.64 eV, where its cross-section for each volume is 5.1 μm² per μm³ and ε is −1.7 + 11i for the polarisation that absorbs most. By 5 eV that cross-section has risen further, to 50. The sphere's plasmon needs ε₁ near −3.5 and a small ε₂.", "From 3.69 eV to 3.85 eV, ε₁ is negative for one polarisation and positive for another, and that is the widest of several such stretches. But to count as hyperbolic it has to be larger in size than ε₂ in both, and no such range is 0.05 eV wide. Within that stretch it comes nearest at 3.76 eV, where ε is −4.3 + 19i across c and 1.0 + 14i along c."]}, "run_times": {"this_property": ["r²SCAN single point with independent-particle optics (9 atoms, 539 k-points, 115 bands, k·p interpolation between the k-points): 69 s on 4 vCPUs (AMD EPYC)."]}}